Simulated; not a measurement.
{"formula": "SrMgBe2H8", "space_group": "P-3", "property": "spin–orbit splittings at the band edges", "method": {"name": "r²SCAN with spin–orbit coupling", "program": "dft", "known_error": "In our tests on 11 semiconductors with no atom heavier than tellurium, r²SCAN's split-off energies were typically 5% under the measured ones (in Carrier and Wei, arXiv:cond-mat/0403409), while its gaps are usually too narrow, and its spin splittings have had only one test against measurement (Sakano et al., arXiv:1205.3005)."}, "notes": ["The bands, and so the gap, were made self-consistent with spin–orbit coupling, with no atom moved.", "The crystal has an inversion, which with time reversal keeps every level twofold, so no band's spins are split.", "Coordinates of k are in the reciprocal axes of the conventional cell.", "The remaining notes are on the crystal's structure and ground state.", "The gap in r²SCAN is typically 20 to 30% too narrow, by our tests."], "values": {"r²SCAN_gap_without_the_coupling_eV": 4.71, "r²SCAN_gap_with_the_coupling_eV": 4.71, "valence_top_at": "near k = (0.02, 0.11, 0.05)", "conduction_bottom_at": "M", "valence_spin_splitting_meV": 0, "valence_spin_splitting_coefficient_α_eV_Å": 0, "conduction_spin_splitting_meV": 0, "conduction_spin_splitting_coefficient_α_eV_Å": 0}, "structure": {"cell": {"a": 4.501, "c": 6.915}, "sites": [["Sr", "1a", 0, 0, 0], ["Mg", "1b", 0, 0, 0.5], ["Be", "2d", "1/3", "2/3", 0.2625], ["H", "2d", "1/3", "2/3", 0.0542], ["H", "6g", 0.0558, 0.3421, 0.3166]], "relaxed_in": "r²SCAN", "starting_structure": "a calculated one from the Alexandria database"}, "ground_state": {"method": "r²SCAN", "program": "dft", "energy_above_hull_meV_per_atom": 2, "magnetic_order": "none"}, "notes_on_the_results": {"notes": ["Without the coupling, neither edge is a threefold level that lies clear of the other bands, so no split-off energy is given."]}, "run_times": {"this_property": ["r²SCAN+SOC single point with band energies (12 atoms, 81 k-points, with a search for the band edges over many further k-points): 6 s on 16 vCPUs (Intel Xeon)."]}}